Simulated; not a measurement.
{"about": "The threshold displacement energy is the least kinetic energy that one atom of a crystal has to be given for a defect to be left behind. It decides which ions and electrons damage the crystal in plasma etching, ion implantation and electron microscopy, and it depends strongly on the direction of the kick.", "case": "W, bonded to 6 S, in WS2 (2H structure), kicked in one direction (random direction 4, along [−1 0.5 0.5 0.29], 24° from pointing at a bonded neighbour)", "series": ["Displacing W, bonded to 6 S, in WS2 (2H structure), as the kick's direction (indexed in hexagonal axes) changes", "Displacing an atom A, bonded to 6 X, in crystals AX2 of the 2H structure, with the kick's direction fixed (random direction 4, along [−1 0.5 0.5 0.29], 24° from pointing at a bonded neighbour), as the crystal changes"], "method": "Born–Oppenheimer molecular dynamics in r²SCAN, in VASP (plane waves to 300 eV, the PAW files W_sv, S, the Γ point alone, no spin, and Gaussian smearing of 0.1 eV), in a cell of 150 atoms at the lattice constants of r²SCAN+rVV10. One atom of the relaxed crystal is given the kick, and our own velocity Verlet integrator moves the atoms on VASP's forces. Friction on the half of the atoms that lie farthest from the kick stands in for the rest of the crystal. A trajectory ends once every atom is back on a site of its own element, though not necessarily its first one, or once the damage has stopped changing. What is left is then relaxed, and counts as damage if an atom is still out of place and the cell lies over 0.5 eV above the perfect one. The kick is raised in strides of 20%, or more while no atom gets far, and the first stride that leaves damage is halved. Where an atom first went over 1.8 bonds and came back, at under two thirds of the threshold, the kicks 9.5% on either side are tried too. This is the bulk crystal, in which the next layer stops an atom that would leave a monolayer.", "limits": "The nuclei are classical and start at rest, with no thermal or zero-point motion, which would blur the threshold. The electrons stay in their lowest state without spin, so excited states and doping play no part. The cell as a whole is neutral, though a vacancy and an interstitial in it can take opposite charges. Damage counts as lasting if it's still there at the end, however small the barrier to its healing, so much of it may not survive at room temperature. A stronger kick doesn't always leave more damage, and a narrow window of damage can be missed between the kicks that were tried, or below them.", "tests_of_the_method": "The cell's size, the friction and the rules for ending a trajectory were tested without DFT, on 180 thresholds in eight classical models of Si, diamond, SiC, GaN, CdTe, quartz and MgO, against longer runs in cells of about 4,000 atoms with no friction, and with the damage relaxed in both. Of the thresholds for any damage, 60% were the same and 86% within 20%, but 8% differed by over a factor of 1.5, and those for a vacancy and an interstitial did about as well. In the same models a search in steps of 9.5% found a lower window of damage in a tenth of the cases, a median 30% lower. The PAW files' errors at short range are from two free atoms' energy in r²SCAN, in VASP at 400 eV, less that with all electrons, in PySCF. Of 24 relaxed vacancy–interstitial pairs that were drawn at random (in Al2O3, AlN, GaAs, Ge, MgO, Si3N4, SiC, SiGe, SiO2), and run for 0.5 ps at about 250 K, 24 lasted. ", "lab_check": "In crystals of this sort these thresholds haven't been checked against measurements. In oxides, the same method's least thresholds for O came out 60% and 72% under two measured ones.", "crystal_in_r²SCAN": {"name": "WS2 (2H structure)", "axes_in_which_directions_are_indexed_Å": {"a": [3.173, 0.0, 0.0], "b": [-1.587, 2.748, 0.0], "c": [0.0, 0.0, 12.453]}, "volume_per_atom_Å³": 18.1, "masses_Da": {"W": 183.84, "S": 32.06}, "shortest_distance_between_the_supercell's_images_Å": 15.0, "the_struck_atom's_bonds_Å": {"S": [2.41, 2.41, 2.41, 2.41, 2.41, 2.41]}, "note": "The cell, and so its axes and volume, are r²SCAN+rVV10's.", "the_struck_atom's_Bader_charge": 1.36, "mean_Bader_charges": {"W": 1.37, "S": -0.68}}, "direction": {"name": "random direction 4, along [−1 0.5 0.5 0.29], 24° from pointing at a bonded neighbour", "unit_vector": [-0.799, 0.004, 0.601], "atoms_near_its_line": [{"element": "S", "ahead_Å": 0.33, "aside_Å": 2.38}, {"element": "S", "ahead_Å": 0.95, "aside_Å": 2.21}, {"element": "S", "ahead_Å": 2.2, "aside_Å": 0.97}, {"element": "W", "ahead_Å": 2.54, "aside_Å": 1.91}, {"element": "S", "ahead_Å": 3.48, "aside_Å": 1.93}, {"element": "S", "ahead_Å": 4.74, "aside_Å": 1.86}]}, "threshold_displacement_energy_in_r²SCAN": {"for_any_lasting_damage": {"eV": 19.7, "between_eV": [18.8, 20.6]}, "for_a_vacancy_and_an_interstitial": {"eV": 19.7, "between_eV": [18.8, 20.6]}, "about": "Each is the middle of the two kicks that it lies between. The second needs an empty site: one that is left over when as many sites as possible are each given an atom of their own, within 0.8 of their shortest bond, or 0.65 for an atom of another element that has a nearer site. The second is usually sought up to three times the first, or 153 eV. The first also counts switched bonds and swapped atoms, if they cost over 0.5 eV. Either counts damage among any of the crystal's elements, and not only the struck one."}, "kicks_tried_in_r²SCAN": [{"kick_eV": 6.91, "outcome": "no damage: the crystal healed", "farthest_move_of_the_struck_atom_Å": 0.87, "most_kinetic_energy_of_another_atom_eV": 1.4, "fs": 54, "steps": 14, "drift_in_energy_as_percent_of_the_kick": 0.5}, {"kick_eV": 11.9, "outcome": "no damage: the crystal healed", "farthest_move_of_the_struck_atom_Å": 1.57, "most_kinetic_energy_of_another_atom_eV": 2.6, "fs": 314, "steps": 70, "drift_in_energy_as_percent_of_the_kick": 1.0}, {"kick_eV": 14.3, "outcome": "no damage: the crystal healed", "farthest_move_of_the_struck_atom_Å": 2.06, "most_kinetic_energy_of_another_atom_eV": 3.2, "fs": 361, "steps": 83, "drift_in_energy_as_percent_of_the_kick": 0.5}, {"kick_eV": 17.2, "outcome": "no damage: the crystal healed", "farthest_move_of_the_struck_atom_Å": 2.62, "most_kinetic_energy_of_another_atom_eV": 3.9, "fs": 482, "steps": 111, "drift_in_energy_as_percent_of_the_kick": 0.7}, {"kick_eV": 18.8, "outcome": "no damage: the crystal healed", "farthest_move_of_the_struck_atom_Å": 2.9, "most_kinetic_energy_of_another_atom_eV": 4.3, "fs": 538, "steps": 122, "drift_in_energy_as_percent_of_the_kick": -1.9}, {"kick_eV": 20.6, "outcome": "damage (empty sites: 1 W; atoms between sites or sharing one: 1 W)", "farthest_move_of_the_struck_atom_Å": 3.39, "most_kinetic_energy_of_another_atom_eV": 4.8, "stored_energy_eV": 9.57, "fs": 791, "steps": 170, "drift_in_energy_as_percent_of_the_kick": -0.8}], "course_of_the_weakest_damaging_kick_in_r²SCAN": {"kick_eV": 20.6, "columns": ["fs", "the struck atom's distance from its site, Å", "its kinetic energy, eV", "the cell's potential energy, eV"], "rows": [[10.19, 0.46, 17.51, 2.88], [12.81, 0.57, 15.84, 4.15], [18.51, 0.79, 12.0, 5.98], [28.21, 1.1, 7.86, 7.32], [41.76, 1.46, 6.12, 10.55], [64.7, 1.99, 4.99, 12.56], [92.96, 2.55, 2.5, 14.51], [141.52, 2.94, 0.82, 17.03], [210.48, 3.23, 0.55, 15.41], [313.69, 3.39, 0.08, 14.75], [472.55, 2.95, 0.04, 13.94], [706.11, 3.09, 0.18, 12.97]], "highest_potential_energy": {"eV": 17.24, "as_percent_of_the_kick": 84, "fs": 130.9, "the_struck_atom's_distance_from_its_site_Å": 2.86}, "most_kinetic_energy_of_another_atom": {"element": "S", "eV": 4.8, "fs": 28.2}, "closest_approaches_Å": {"S–S": 2.26, "S–W": 1.79, "W–W": 2.27}, "error_of_the_PAW_files_for_two_free_atoms_that_close_as_percent_of_the_kick": {"S–W": -0.1, "W–W": 0.4}}, "what_it_leaves_in_r²SCAN": {"kick_eV": 20.6, "the_struck_atom_ends": "between sites, 3.0 Å from its start", "empty_sites": [{"element": "W", "from_the_struck_atom's_site_Å": 0.0}], "atoms_out_of_place": 1, "those_atoms": [{"atom": "the struck W (number 0)", "moved_Å": 3.0, "nearest_site": "S", "from_that_site_Å": 1.7, "from_the_nearest_empty_site_or_its_periodic_image_Å": 3.0, "neighbours_Å": [["S", 2.13], ["S", 2.28], ["S", 2.29], ["W", 2.67], ["S", 2.68], ["S", 3.05], ["W", 3.15], ["S", 3.23]]}], "atoms_that_took_a_like_atom's_site": 0, "stored_energy_eV": 9.57, "stored_as_percent_of_the_kick": 46}, "energies_by_method": {"about": "Single points in VASP, without spin, on the r²SCAN structures from the kick of 20.6 eV, each less the perfect cell's energy in the same method. They show how far the methods agree on the energies behind the threshold, and aren't thresholds themselves.", "potential_energy_of_its_highest_frame": {"r²SCAN": {"eV": 17.24}, "PBEsol": {"eV": 16.18, "percent_over_r²SCAN": -6.2}, "RPBE": {"eV": 16.59, "percent_over_r²SCAN": -3.8}, "HSE06": {"eV": 18.2, "percent_over_r²SCAN": 5.5}, "with_other_settings": {"r²SCAN on four k-points": {"eV": 17.24, "percent_over_r²SCAN": 0.0}}, "the_methods_agree_on_its_sign": true}, "energy_stored_in_the_relaxed_damage": {"r²SCAN": {"eV": 9.57}, "PBEsol": {"eV": 9.28, "percent_over_r²SCAN": -3.1}, "RPBE": {"eV": 9.43, "percent_over_r²SCAN": -1.5}, "HSE06": {"eV": 10.28, "percent_over_r²SCAN": 7.4}, "with_other_settings": {"r²SCAN on four k-points": {"eV": 9.58, "percent_over_r²SCAN": 0.1}}, "the_methods_agree_on_its_sign": true}, "spin": "In r²SCAN, a start from parallel moments on the atoms around the damage finds no lower state with spin."}, "projectiles_from_r²SCAN's_threshold_for_any_damage": {"about": "The least energy with which each could hand a free atom of this element 19.7 eV, in one head-on collision. These aren't a real ion's thresholds: it loses energy on its way in and pushes on several atoms at once, but in a compound can hand on more by way of another element's atom.", "ions_eV": {"H": 908.0, "He": 236.0, "B": 93.9, "F": 58.0, "Ar": 33.6, "As": 23.9, "Xe": 20.3}, "electron_keV": 885.0}, "repeats": [{"method": "r²SCAN as above, in steps of 9.5% down to half the threshold, to see whether the search had passed over a window of damage", "kicks_that_left_no_damage_eV": [9.95, 10.9, 11.9, 13.1, 14.3, 15.7, 17.2, 18.8], "kicks_that_left_damage_eV": []}], "structures": {"about": "Lengths are in Å, positions are Cartesian, and atoms are counted from 0.", "primitive_cell": {"symbols": ["W", "W", "S", "S", "S", "S"], "cell": [[3.1731, 0.0, 0.0], [-1.5865, 2.748, 0.0], [0.0, 0.0, 12.4532]], "positions": [[0.0, 1.832, 3.1133], [1.5865, 0.916, 9.3399], [0.0, 1.832, 7.7764], [1.5865, 0.916, 4.6768], [1.5865, 0.916, 1.5498], [0.0, 1.832, 10.9034]]}, "struck_atom_of_the_primitive_cell": 0, "supercell_in_primitive_vectors": [[3, 2, -1], [2, 3, 1], [5, 0, 0]], "struck_atom_of_the_supercell": {"number": 0, "starts_at": [0.0, 1.832, 3.114]}, "supercell_after_the_kick_of_20.6_eV": {"symbols": ["W", "W", "S", "S", "S", "S", "W", "W", "S", "S", "S", "S", "W", "W", "S", "S", "S", "S", "W", "W", "S", "S", "S", "S", "W", "W", "S", "S", "S", "S", "W", "W", "S", "S", "S", "S", "W", "W", "S", "S", "S", "S", "W", "W", "S", "S", "S", "S", "W", "W", "S", "S", "S", "S", "W", "W", "S", "S", "S", "S", "W", "W", "S", "S", "S", "S", "W", "W", "S", "S", "S", "S", "W", "W", "S", "S", "S", "S", "W", "W", "S", "S", "S", "S", "W", "W", "S", "S", "S", "S", "W", "W", "S", "S", "S", "S", "W", "W", "S", "S", "S", "S", "W", "W", "S", "S", "S", "S", "W", "W", "S", "S", "S", "S", "W", "W", "S", "S", "S", "S", "W", "W", "S", "S", "S", "S", "W", "W", "S", "S", "S", "S", "W", "W", "S", "S", "S", "S", "W", "W", "S", "S", "S", "S", "W", "W", "S", "S", "S", "S"], "cell": [[6.3462, 5.4959, -12.4532], [1.5865, 8.2439, 12.4532], [15.8654, 0.0, 0.0]], "positions": [[-1.82, 2.43, 5.42], [1.6, 0.91, 9.34], [0.02, 1.86, 7.78], [1.69, 0.85, 4.65], [1.61, 0.85, 1.56], [0.0, 1.83, 10.9], [3.17, 1.72, 3.09], [4.76, 0.92, 9.34], [3.18, 1.84, 7.78], [4.79, 0.88, 4.65], [4.79, 0.88, 1.53], [3.18, 1.83, 10.9], [1.5, 4.57, 3.14], [3.17, 3.66, 9.35], [1.59, 4.59, 7.79], [3.11, 3.6, 4.64], [3.06, 3.62, 1.57], [1.59, 4.58, 10.91], [6.35, 1.81, 3.09], [7.94, 0.92, 9.32], [6.34, 1.84, 7.77], [7.92, 0.9, 4.67], [7.94, 0.9, 1.55], [6.36, 1.83, 10.89], [4.7, 4.54, 3.09], [6.35, 3.67, 9.34], [4.75, 4.58, 7.78], [6.3, 3.65, 4.64], [6.28, 3.64, 1.52], [4.76, 4.58, 10.9], [3.14, 7.31, 3.11], [4.76, 6.41, 9.35], [3.17, 7.33, 7.79], [4.73, 6.38, 4.65], [4.69, 6.37, 1.53], [3.18, 7.34, 10.91], [9.5, 1.83, 3.12], [11.11, 0.92, 9.28], [9.51, 1.84, 7.75], [11.11, 0.93, 4.68], [11.1, 0.91, 1.58], [9.54, 1.82, 10.87], [7.87, 4.57, 3.07], [9.52, 3.66, 9.33], [7.93, 4.59, 7.78], [9.43, 3.68, 4.66], [9.48, 3.64, 1.53], [7.94, 4.57, 10.9], [6.3, 7.3, 3.07], [7.93, 6.41, 9.35], [6.35, 7.33, 7.79], [7.89, 6.4, 4.62], [7.88, 6.39, 1.5], [6.35, 7.33, 10.91], [4.73, 10.05, 3.1], [6.35, 9.16, 9.35], [4.76, 10.07, 7.78], [6.33, 9.12, 4.63], [6.3, 9.14, 1.51], [4.76, 10.08, 10.91], [12.71, 1.91, 3.16], [14.3, 0.91, 9.32], [12.76, 1.87, 7.71], [14.75, 0.49, 4.91], [14.3, 0.97, 1.8], [12.69, 1.83, 10.85], [11.02, 4.61, 3.09], [12.69, 3.68, 9.33], [11.1, 4.6, 7.78], [12.48, 4.0, 4.85], [12.69, 3.68, 1.62], [11.1, 4.58, 10.9], [9.47, 7.33, 3.05], [11.11, 6.42, 9.35], [9.52, 7.33, 7.79], [11.03, 6.47, 4.63], [11.08, 6.41, 1.51], [9.52, 7.33, 10.91], [7.92, 10.03, 3.05], [9.52, 9.16, 9.35], [7.94, 10.07, 7.79], [9.5, 9.13, 4.62], [9.5, 9.15, 1.48], [7.93, 10.08, 10.91], [6.35, 12.73, 3.15], [7.94, 11.91, 9.34], [6.36, 12.81, 7.78], [7.99, 11.78, 4.65], [7.92, 11.9, 1.54], [6.34, 12.83, 10.9], [14.2, 4.68, 3.22], [15.87, 3.68, 9.35], [14.29, 4.6, 7.79], [15.75, 3.85, 4.93], [15.79, 3.59, 1.8], [14.27, 4.59, 10.91], [12.66, 7.35, 3.09], [14.28, 6.43, 9.36], [12.69, 7.34, 7.8], [14.22, 6.53, 4.72], [14.25, 6.41, 1.56], [12.69, 7.34, 10.92], [11.1, 10.05, 3.06], [12.7, 9.17, 9.36], [11.11, 10.08, 7.79], [12.67, 9.17, 4.64], [12.69, 9.16, 1.51], [11.11, 10.08, 10.91], [9.55, 12.78, 3.08], [11.11, 11.91, 9.34], [9.53, 12.82, 7.78], [11.13, 11.86, 4.64], [11.13, 11.87, 1.52], [9.52, 12.83, 10.9], [15.82, 7.33, 3.12], [17.45, 6.42, 9.36], [15.87, 7.34, 7.8], [17.42, 6.42, 4.68], [17.41, 6.38, 1.58], [15.87, 7.34, 10.92], [14.27, 10.07, 3.09], [15.87, 9.17, 9.35], [14.28, 10.08, 7.79], [15.85, 9.17, 4.67], [15.86, 9.15, 1.55], [14.29, 10.09, 10.92], [12.71, 12.79, 3.09], [14.28, 11.91, 9.34], [12.69, 12.82, 7.78], [14.28, 11.89, 4.66], [14.3, 11.89, 1.53], [12.7, 12.83, 10.9], [17.44, 10.07, 3.11], [19.04, 9.16, 9.35], [17.45, 10.07, 7.78], [19.02, 9.14, 4.67], [19.01, 9.14, 1.54], [17.46, 10.09, 10.91], [15.86, 12.81, 3.11], [17.46, 11.91, 9.33], [15.86, 12.82, 7.77], [17.44, 11.9, 4.68], [17.47, 11.91, 1.57], [15.88, 12.83, 10.89], [19.05, 12.82, 3.14], [20.62, 11.91, 9.33], [19.04, 12.81, 7.75], [20.61, 11.85, 4.69], [20.61, 11.91, 1.56], [19.04, 12.85, 10.88]]}}, "run_times": ["r²SCAN+rVV10 relaxation of the crystal's own cell in VASP (6 atoms): 355 s on 16 vCPUs (AMD EPYC).", "r²SCAN relaxation in VASP (150 atoms): 372 s on 32 vCPUs (AMD EPYC).", "a leg of a r²SCAN trajectory in VASP, 11 runs (150 atoms): 824 to 7,296 s each on 32 vCPUs (AMD EPYC, Intel Xeon).", "r²SCAN relaxation after a trajectory, in VASP (150 atoms): 1,597 s on 32 vCPUs (AMD EPYC).", "single points in VASP (r²SCAN, PBEsol, RPBE), 3 runs (150 atoms): 220 to 290 s each on 32 vCPUs (AMD EPYC).", "single point in VASP (r²SCAN), 4 runs (150 atoms): 303 to 930 s each on 32 vCPUs (AMD EPYC, Intel Xeon).", "single points in VASP (r²SCAN, HSE06), 3 runs (150 atoms): 2,917 to 3,631 s each on 32 vCPUs (AMD EPYC, Intel Xeon).", "r²SCAN single point in VASP, with Bader's charges by critic2 (150 atoms): 208 s on 32 vCPUs (Intel Xeon)."]}